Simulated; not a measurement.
{"formula": "YCuAu", "space_group": "Cmcm", "property": "relaxed structure and formation energy", "method": {"name": "r²SCAN", "program": "dft", "known_error": "On alloys and other crystals with few anions or none in our tests, it missed measured formation enthalpies by 0.05 eV per atom and volumes by 1.5% on average. Its competing phases and elements may have used any of our builds. Put on one zero, their energies agreed within 0.13 meV per atom in nine of ten, but about one magnetic run in fifty ended in another state."}, "notes": ["A learned potential took the relaxation's first steps, and DFT finished it. No distortion of lower symmetry was looked for, except any that an order of spins or orbitals brings, so the crystal may be unstable against one.", "The values with spin–orbit coupling rest on a further run, with no atom moved. All the others leave it out.", "The hull is built from a list of measured and predicted phases of these elements, in the same method. Most of those were relaxed by a learned potential and then loosely by DFT, which in a few left the potential's cell as it was.", "In our tests the cohesive energies of 22 transition metals missed by 0.4 eV per atom on average, and a compound carries its elements' errors in proportion.", "The states at the Fermi level are averaged over about 0.1 eV.", "The formation energy is relative to hcp Y (ferromagnetic in r²SCAN, unlike the real metal; the moments lower that metal by about 40 meV per Y atom), fcc Cu and fcc Au.", "Our list of phases has no other structure of this formula, so none was compared."], "values": {"formation_energy_eV_per_atom": -0.582, "energy_above_hull_meV_per_atom": 68, "cohesive_energy_eV_per_atom": 4.39, "band_gap_eV": 0.0, "states_at_fermi_level_per_eV_per_atom": 0.44, "unenhanced_sommerfeld_coefficient_mJ_per_K2_per_mol_of_atoms": 1.03, "density_g_per_cm3": 9.85, "volume_Å3_per_atom": 19.64, "magnetic_order": "none", "formation_energy_with_spin_orbit_eV_per_atom": -0.589, "band_gap_with_spin_orbit_eV": 0.0, "states_at_fermi_level_with_spin_orbit_per_eV_per_atom": 0.42, "dimensions_of_bonding": 3, "is_polar": false, "nearest_neighbours_Å": {"Cu–Cu": 2.36, "Cu–Au": 2.66, "Y–Cu": 2.94}, "neighbours": {"Y": "6 Cu (4 at 2.94 and 2 at 3.14 Å), 5 Au (1 at 3.03 and 4 at 3.05 Å) and 2 Y at 3.68 Å", "Cu": "2 Cu at 2.36 Å (111° apart), 1 Au at 2.66 Å and 6 Y (4 at 2.94 and 2 at 3.14 Å)", "Au": "1 Cu at 2.66 Å, 5 Y (1 at 3.03 and 4 at 3.05 Å) and 4 Au at 3.11 Å"}, "lowest_mixture_of_other_formulas": [{"formula": "YAu", "space_group": "Cmcm", "share_of_atoms": 0.5, "formation_energy_eV_per_atom": -0.957, "structure_is_from": "the Materials Project"}, {"formula": "YCu4Au", "space_group": "F-43m", "share_of_atoms": 0.5, "formation_energy_eV_per_atom": -0.343, "structure_is_by_analogy": true}], "energy_above_that_mixture_meV_per_atom": 68}, "structure": {"cell": {"a": 3.683, "b": 16.456, "c": 3.889}, "sites": [["Y", "4c", 0, 0.1138, 0.25], ["Cu", "4c", 0, 0.4595, 0.25], ["Au", "4c", 0, 0.2981, 0.25]], "relaxed_in": "r²SCAN", "before_relaxation": {"source": "a calculated one from the Alexandria database", "space_group": "Cmcm", "cell": {"a": 3.696, "b": 16.618, "c": 3.932}, "sites": [["Y", "4c", 0, 0.1137, 0.25], ["Cu", "4c", 0, 0.4591, 0.25], ["Au", "4c", 0, 0.2978, 0.25]]}}, "notes_on_the_results": {"notes": ["No lower state came from starting with parallel or opposed spins."]}, "run_times": {"relaxation_and_ground_state": ["The learned potential PET-MAD, first guess at the structure, which DFT may not use (6 atoms): 11 s on 4 vCPUs (AMD EPYC).", "r²SCAN single point, 9 runs (6 atoms): from 5 s (336 k-points, light settings) to 18 s (320 k-points, spin-polarised, light settings) on 4 vCPUs, summing to 1.7 min.", "r²SCAN single point, 4 runs (12 atoms, spin-polarised, light settings): from 13 s (168 k-points) to 17 s (192 k-points) on 16 vCPUs (AMD EPYC), summing to 57 s.", "r²SCAN relaxation (6 atoms, 320 k-points, 5 steps): 17 s on 4 vCPUs (Intel Xeon).", "r²SCAN single point with band energies (6 atoms, 384 k-points, bands at 334 k-points): 9 s on 16 vCPUs (AMD EPYC).", "r²SCAN single point with density of states (6 atoms, 216 k-points, 1,728-point k-mesh for the density of states): 16 s on 4 vCPUs (AMD EPYC).", "r²SCAN+SOC single point with density of states (6 atoms, 216 k-points, 1,728-point k-mesh for the density of states): 19 s on 16 vCPUs (AMD EPYC).", "Together these used 32 vCPU-minutes."]}}